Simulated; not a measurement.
{"series": "Wet etching of Ga(OH)₂(H₂O)–PH₂, with no further water molecules", "what_changes": "the etchant", "about": "These values are gathered from the members' own records, and the series may have further members that aren't given here. A pair of members is compared in the methods that have both. The methods disagree on it if two put it in opposite orders, each by more than any stated margin, and it's otherwise too close to tell if one is within that margin. Signs are counted likewise. A percentage is null where the mean size is within the margin. Agreement between methods doesn't show that they're right.", "quantities": [{"quantity": "the free-energy barrier at 25 °C, in kJ/mol, as the largest rise from the separate reactants, their complex or an intermediate", "methods_and_checks": ["Each cluster is a free molecule, whose name gives the bond that breaks after a dash, or as atoms 1 and 2 of its SMILES, and one step's rate isn't a film's etch rate. The functionals' values are def2-TZVPD single points by PySCF 2.15.1, in SMD water unless another continuum is named, on B3LYP-D4's structures, which a learned potential proposed, and with B3LYP-D4's vibrations. Any CCSD(T) is Psi4 1.11's DLPNO, with MP2's correction to the basis limit and ωB97M-V's solvation. The separate reactants are the cluster alone, and the etchant with its waters, each at 1 mol/L but for water, which is pure. Every method's barrier is along the path whose top is the lowest found by ωB97M-V, though it may start from a minimum beside that path, and every method's highest free energy is on that same path, which needn't be the lowest by the other methods. These calculations missed their check against measurements. ωB97M-V's barriers are 13 kJ/mol (17%) off on average for molecules in water, and order 49 of 53 clearly different pairs rightly, but its differences are about as far off as the measured ones are large. Against films' etch rates it's 27 kJ/mol (30%) off for Si, Ge and their compounds, and 44 (54%) too low for metals' oxides. It orders only 24 of 35 clear pairs of films rightly, and wrongly makes nitride faster than silica in dilute HF, and Ge slower than Si in H₂O₂.", "A metal starts with at most four neighbours here, fewer than it has in many solids, and so may react far more easily than its film. Its levels include its uptake of water, which is taken to be fast, so they aren't like for like with a nonmetal's. It can take up only the case's own few waters, which it shares with any second metal, so it may still have too few.", {"for": ["OH⁻", "H₃O⁺ (hydrolysis)"], "about": "The continuum alone hydrates a small ion too weakly, so with few waters the separate reactants lie too high, by tens of kJ/mol where there are none, and the levels above them are too low. The barrier can still be much higher, with so little water to carry a proton or hydrate the group that leaves."}, {"for": ["OH⁻", "H₃O⁺ (hydrolysis)"], "about": "Water's own path also runs in such a bath, so a barrier above water's doesn't mean that this etchant slows the step."}, {"for": ["H₂O₂, as an oxidant"], "about": "In our oxidations by peroxides, ωB97M-V is on average 14 kJ/mol (about 12% of the barrier) above CCSD(T) at 100 highest saddles whose O–O is over 1.7 Å, by up to 49, but on average level with it at 292 shorter ones. So a barrier with a long O–O is probably too high, and its choice between two mechanisms with unlike O–O lengths is unreliable."}, {"for": ["H₂O₂, as an oxidant"], "about": "The products' complex is the lowest oxidised form that was found, which may lie further steps beyond the last saddle."}], "members": [{"member": "water", "note": "Hydrolysis.", "ωB97M-V": 87.4, "PBE0-D3(BJ)": 69.3, "r²SCAN-D4": 64.3, "LC-ωPBE-D3(BJ)": 74.0, "CCSD(T)": 92.4, "ωB97M-V in C-PCM": 85.2}, {"member": "OH⁻", "note": "Hydrolysis.", "ωB97M-V": 94.5, "PBE0-D3(BJ)": 96.6, "r²SCAN-D4": 94.1, "LC-ωPBE-D3(BJ)": 100.9, "CCSD(T)": 99.8, "ωB97M-V in C-PCM": 98.3}, {"member": "H₃O⁺ (hydrolysis)", "note": "Hydrolysis.", "ωB97M-V": 84.6, "PBE0-D3(BJ)": 70.9, "r²SCAN-D4": 65.2, "LC-ωPBE-D3(BJ)": 68.6, "CCSD(T)": 86.3, "ωB97M-V in C-PCM": 79.6}, {"member": "HF", "note": "Binding first.", "ωB97M-V": 81.0, "PBE0-D3(BJ)": 67.9, "r²SCAN-D4": 63.0, "LC-ωPBE-D3(BJ)": 65.8, "CCSD(T)": 82.7, "ωB97M-V in C-PCM": 82.2}, {"member": "H₃PO₄", "note": "Binding first.", "ωB97M-V": 64.0, "PBE0-D3(BJ)": 49.0, "r²SCAN-D4": 44.4, "LC-ωPBE-D3(BJ)": 47.5, "ωB97M-V in C-PCM": 56.0}, {"member": "H₂O₂, as an oxidant", "note": "Oxidation in several steps. Its record lists a doubt.", "ωB97M-V": 99.0, "PBE0-D3(BJ)": 82.6, "r²SCAN-D4": 66.6, "LC-ωPBE-D3(BJ)": 117.0, "CCSD(T)": 95.1, "ωB97M-V in C-PCM": 93.2}], "agreement": {"margin": 4.0, "all methods": {"on_each_member's_sign": {"agree": 6, "disagree": 0}, "on_each_pair's_order": {"agree": 8, "disagree": 1, "too_close_to_tell": 6}}, "PBE0-D3(BJ) against ωB97M-V": {"on_each_member's_sign": {"agree": 6, "disagree": 0}, "on_each_pair's_order": {"agree": 11, "disagree": 1, "too_close_to_tell": 3}, "mean_difference": -12.4, "mean_absolute_difference_as_percent_of_the_mean_size": 15.4, "mean_absolute_difference_in_changes_between_members_as_percent_of_their_mean_size": 51.4}, "r²SCAN-D4 against ωB97M-V": {"on_each_member's_sign": {"agree": 6, "disagree": 0}, "on_each_pair's_order": {"agree": 8, "disagree": 1, "too_close_to_tell": 6}, "mean_difference": -18.8, "mean_absolute_difference_as_percent_of_the_mean_size": 22.1, "mean_absolute_difference_in_changes_between_members_as_percent_of_their_mean_size": 80.4}, "LC-ωPBE-D3(BJ) against ωB97M-V": {"on_each_member's_sign": {"agree": 6, "disagree": 0}, "on_each_pair's_order": {"agree": 13, "disagree": 0, "too_close_to_tell": 2}, "mean_difference": -6.12, "mean_absolute_difference_as_percent_of_the_mean_size": 16.7, "mean_absolute_difference_in_changes_between_members_as_percent_of_their_mean_size": 110.6}, "ωB97M-V in C-PCM against ωB97M-V": {"on_each_member's_sign": {"agree": 6, "disagree": 0}, "on_each_pair's_order": {"agree": 11, "disagree": 1, "too_close_to_tell": 3}, "mean_difference": -2.67, "mean_absolute_difference_as_percent_of_the_mean_size": 5.1, "mean_absolute_difference_in_changes_between_members_as_percent_of_their_mean_size": 37.9}, "CCSD(T) against ωB97M-V": {"on_each_member's_sign": {"agree": 5, "disagree": 0}, "on_each_pair's_order": {"agree": 6, "disagree": 1, "too_close_to_tell": 3}, "mean_difference": 1.96, "mean_absolute_difference_as_percent_of_the_mean_size": 3.9, "mean_absolute_difference_in_changes_between_members_as_percent_of_their_mean_size": 47.3}}}, {"quantity": "the path's highest free energy above the separate reactants at 25 °C, in kJ/mol", "methods_and_checks": ["Each cluster is a free molecule, whose name gives the bond that breaks after a dash, or as atoms 1 and 2 of its SMILES, and one step's rate isn't a film's etch rate. The functionals' values are def2-TZVPD single points by PySCF 2.15.1, in SMD water unless another continuum is named, on B3LYP-D4's structures, which a learned potential proposed, and with B3LYP-D4's vibrations. Any CCSD(T) is Psi4 1.11's DLPNO, with MP2's correction to the basis limit and ωB97M-V's solvation. The separate reactants are the cluster alone, and the etchant with its waters, each at 1 mol/L but for water, which is pure. Every method's barrier is along the path whose top is the lowest found by ωB97M-V, though it may start from a minimum beside that path, and every method's highest free energy is on that same path, which needn't be the lowest by the other methods. These calculations missed their check against measurements. ωB97M-V's barriers are 13 kJ/mol (17%) off on average for molecules in water, and order 49 of 53 clearly different pairs rightly, but its differences are about as far off as the measured ones are large. Against films' etch rates it's 27 kJ/mol (30%) off for Si, Ge and their compounds, and 44 (54%) too low for metals' oxides. It orders only 24 of 35 clear pairs of films rightly, and wrongly makes nitride faster than silica in dilute HF, and Ge slower than Si in H₂O₂.", "A metal starts with at most four neighbours here, fewer than it has in many solids, and so may react far more easily than its film. Its levels include its uptake of water, which is taken to be fast, so they aren't like for like with a nonmetal's. It can take up only the case's own few waters, which it shares with any second metal, so it may still have too few.", {"for": ["OH⁻", "H₃O⁺ (hydrolysis)"], "about": "The continuum alone hydrates a small ion too weakly, so with few waters the separate reactants lie too high, by tens of kJ/mol where there are none, and the levels above them are too low. The barrier can still be much higher, with so little water to carry a proton or hydrate the group that leaves."}, {"for": ["OH⁻", "H₃O⁺ (hydrolysis)"], "about": "Water's own path also runs in such a bath, so a barrier above water's doesn't mean that this etchant slows the step."}, {"for": ["H₂O₂, as an oxidant"], "about": "In our oxidations by peroxides, ωB97M-V is on average 14 kJ/mol (about 12% of the barrier) above CCSD(T) at 100 highest saddles whose O–O is over 1.7 Å, by up to 49, but on average level with it at 292 shorter ones. So a barrier with a long O–O is probably too high, and its choice between two mechanisms with unlike O–O lengths is unreliable."}, {"for": ["H₂O₂, as an oxidant"], "about": "The products' complex is the lowest oxidised form that was found, which may lie further steps beyond the last saddle."}], "members": [{"member": "water", "ωB97M-V": 87.4, "PBE0-D3(BJ)": 69.1, "r²SCAN-D4": 62.3, "LC-ωPBE-D3(BJ)": 74.0, "CCSD(T)": 92.4, "ωB97M-V in C-PCM": 82.3}, {"member": "OH⁻", "ωB97M-V": 0.6, "PBE0-D3(BJ)": -1.3, "r²SCAN-D4": -8.7, "LC-ωPBE-D3(BJ)": 7.4, "CCSD(T)": 3.9, "ωB97M-V in C-PCM": -34.3}, {"member": "H₃O⁺ (hydrolysis)", "ωB97M-V": 21.8, "PBE0-D3(BJ)": 2.6, "r²SCAN-D4": 1.6, "LC-ωPBE-D3(BJ)": 7.0, "CCSD(T)": 25.9, "ωB97M-V in C-PCM": 0.0}, {"member": "HF", "ωB97M-V": 41.9, "PBE0-D3(BJ)": 25.5, "r²SCAN-D4": 16.4, "LC-ωPBE-D3(BJ)": 27.9, "CCSD(T)": 50.9, "ωB97M-V in C-PCM": 37.5}, {"member": "H₃PO₄", "ωB97M-V": 18.9, "PBE0-D3(BJ)": -3.7, "r²SCAN-D4": -6.6, "LC-ωPBE-D3(BJ)": 0.6, "ωB97M-V in C-PCM": 11.9}, {"member": "H₂O₂, as an oxidant", "ωB97M-V": 99.0, "PBE0-D3(BJ)": 82.6, "r²SCAN-D4": 66.6, "LC-ωPBE-D3(BJ)": 117.0, "CCSD(T)": 95.1, "ωB97M-V in C-PCM": 93.2}], "agreement": {"margin": 4.0, "all methods": {"on_each_member's_sign": {"agree": 3, "disagree": 2, "too_close_to_tell": 1}, "on_each_pair's_order": {"agree": 11, "disagree": 2, "too_close_to_tell": 2}}, "PBE0-D3(BJ) against ωB97M-V": {"on_each_member's_sign": {"agree": 3, "disagree": 0, "too_close_to_tell": 3}, "on_each_pair's_order": {"agree": 12, "disagree": 0, "too_close_to_tell": 3}, "mean_difference": -15.8, "mean_absolute_difference_as_percent_of_the_mean_size": 35.2, "mean_absolute_difference_in_changes_between_members_as_percent_of_their_mean_size": 15.9}, "r²SCAN-D4 against ωB97M-V": {"on_each_member's_sign": {"agree": 3, "disagree": 1, "too_close_to_tell": 2}, "on_each_pair's_order": {"agree": 13, "disagree": 0, "too_close_to_tell": 2}, "mean_difference": -23.0, "mean_absolute_difference_as_percent_of_the_mean_size": 51.2, "mean_absolute_difference_in_changes_between_members_as_percent_of_their_mean_size": 18.4}, "LC-ωPBE-D3(BJ) against ωB97M-V": {"on_each_member's_sign": {"agree": 4, "disagree": 0, "too_close_to_tell": 2}, "on_each_pair's_order": {"agree": 12, "disagree": 1, "too_close_to_tell": 2}, "mean_difference": -5.95, "mean_absolute_difference_as_percent_of_the_mean_size": 31.6, "mean_absolute_difference_in_changes_between_members_as_percent_of_their_mean_size": 34.4}, "ωB97M-V in C-PCM against ωB97M-V": {"on_each_member's_sign": {"agree": 4, "disagree": 0, "too_close_to_tell": 2}, "on_each_pair's_order": {"agree": 14, "disagree": 0, "too_close_to_tell": 1}, "mean_difference": -13.2, "mean_absolute_difference_as_percent_of_the_mean_size": 29.3, "mean_absolute_difference_in_changes_between_members_as_percent_of_their_mean_size": 28.4}, "CCSD(T) against ωB97M-V": {"on_each_member's_sign": {"agree": 4, "disagree": 0, "too_close_to_tell": 1}, "on_each_pair's_order": {"agree": 9, "disagree": 0, "too_close_to_tell": 1}, "mean_difference": 3.5, "mean_absolute_difference_as_percent_of_the_mean_size": 10.1, "mean_absolute_difference_in_changes_between_members_as_percent_of_their_mean_size": 10.5}}}, {"quantity": "the free energy of the whole reaction with the neutral reagent, between separate molecules with no explicit water at 25 °C, in kJ/mol", "methods_and_checks": ["Each cluster is a free molecule, whose name gives the bond that breaks after a dash, or as atoms 1 and 2 of its SMILES, and one step's rate isn't a film's etch rate. The functionals' values are def2-TZVPD single points by PySCF 2.15.1, in SMD water unless another continuum is named, on B3LYP-D4's structures, which a learned potential proposed, and with B3LYP-D4's vibrations. Any CCSD(T) is Psi4 1.11's DLPNO, with MP2's correction to the basis limit and ωB97M-V's solvation. The separate reactants are the cluster alone, and the etchant with its waters, each at 1 mol/L but for water, which is pure.", "Against eight measured equilibria, ωB97M-V's net reactions are 28 kJ/mol (109%) too favourable for the four in which HF replaces a borate's OH, and 6 (47%) off on average for the rest.", {"for": ["HF"], "about": "Against the NBS tables (Wagman et al., J. Phys. Chem. Ref. Data 11, Suppl. 2, 1982), ωB97M-V in SMD hydrates a lone HF 14 kJ/mol (43%) too weakly, and a water 4 kJ/mol (16%) too strongly, which by itself makes the side with HF too high."}], "members": [{"member": "water", "ωB97M-V": -19.5, "PBE0-D3(BJ)": -9.1, "r²SCAN-D4": -17.5, "LC-ωPBE-D3(BJ)": -17.4, "CCSD(T)": -17.9, "ωB97M-V in C-PCM": -21.0}, {"member": "HF", "ωB97M-V": -60.4, "PBE0-D3(BJ)": -49.2, "r²SCAN-D4": -60.1, "LC-ωPBE-D3(BJ)": -59.2, "CCSD(T)": -55.8, "ωB97M-V in C-PCM": -59.9}, {"member": "H₃PO₄", "ωB97M-V": -54.9, "PBE0-D3(BJ)": -47.9, "r²SCAN-D4": -54.7, "LC-ωPBE-D3(BJ)": -55.5, "CCSD(T)": -52.4, "ωB97M-V in C-PCM": -61.3}, {"member": "H₂O₂, as an oxidant", "ωB97M-V": -337.3, "PBE0-D3(BJ)": -322.6, "r²SCAN-D4": -328.5, "LC-ωPBE-D3(BJ)": -336.5, "CCSD(T)": -344.1, "ωB97M-V in C-PCM": -336.1}], "agreement": {"margin": 4.0, "all methods": {"on_each_member's_sign": {"agree": 4, "disagree": 0}, "on_each_pair's_order": {"agree": 5, "disagree": 0, "too_close_to_tell": 1}}, "PBE0-D3(BJ) against ωB97M-V": {"on_each_member's_sign": {"agree": 4, "disagree": 0}, "on_each_pair's_order": {"agree": 5, "disagree": 0, "too_close_to_tell": 1}, "mean_difference": 10.8, "mean_absolute_difference_as_percent_of_the_mean_size": 9.2, "mean_absolute_difference_in_changes_between_members_as_percent_of_their_mean_size": 2.5}, "r²SCAN-D4 against ωB97M-V": {"on_each_member's_sign": {"agree": 4, "disagree": 0}, "on_each_pair's_order": {"agree": 6, "disagree": 0}, "mean_difference": 2.83, "mean_absolute_difference_as_percent_of_the_mean_size": 2.4, "mean_absolute_difference_in_changes_between_members_as_percent_of_their_mean_size": 2.9}, "LC-ωPBE-D3(BJ) against ωB97M-V": {"on_each_member's_sign": {"agree": 4, "disagree": 0}, "on_each_pair's_order": {"agree": 5, "disagree": 0, "too_close_to_tell": 1}, "mean_difference": 0.875, "mean_absolute_difference_as_percent_of_the_mean_size": 1.0, "mean_absolute_difference_in_changes_between_members_as_percent_of_their_mean_size": 0.9}, "CCSD(T) against ωB97M-V": {"on_each_member's_sign": {"agree": 4, "disagree": 0}, "on_each_pair's_order": {"agree": 5, "disagree": 0, "too_close_to_tell": 1}, "mean_difference": 0.475, "mean_absolute_difference_as_percent_of_the_mean_size": 3.3, "mean_absolute_difference_in_changes_between_members_as_percent_of_their_mean_size": 3.7}, "ωB97M-V in C-PCM against ωB97M-V": {"on_each_member's_sign": {"agree": 4, "disagree": 0}, "on_each_pair's_order": {"agree": 5, "disagree": 0, "too_close_to_tell": 1}, "mean_difference": -1.55, "mean_absolute_difference_as_percent_of_the_mean_size": 2.0, "mean_absolute_difference_in_changes_between_members_as_percent_of_their_mean_size": 2.6}}}]}